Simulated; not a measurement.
{"formula": "MgV0.75Al1.25O4", "space_group": "I4_1/amd", "property": "random alloy", "of": {"alloy": "Mg(V1-xAlx)2O4", "x": 0.625}, "method": {"name": "r²SCAN+U (U = 1 eV on V) on a special quasirandom cell of 56 atoms, at 0 K and without the entropy of mixing; the gap is HSE06's without spin–orbit coupling, from that cell's highest filled level to its lowest empty one", "program": "The DFT code, and icet 4.0 for the arrangement", "known_error": "In our tests on seven magnetic oxides of Ti or V, HSE06's gap was 0.9 to 2.2 eV wider than the measured one."}, "notes": ["The gap is that of one small arrangement, whose outermost levels may lie on a few atoms, so it can differ in a larger cell.", "r²SCAN+U can choose the wrong magnetic order for an end member, or give one to a crystal that really has none.", "The distances are means over each shared site's 6 nearest atoms.", "The formation energy is relative to hcp Mg, fcc Al, V's fitted energy and O₂'s fitted energy."], "structure": {"origin_choice": 2, "cell": {"a": 5.825, "c": 8.187}, "sites": [["Mg", "4a", 0, 0.75, 0.125], [{"V": 0.375, "Al": 0.625}, "8d", 0, 0, 0.5], ["O", "16h", 0, 0.0253, 0.2621]], "relaxed_in": "r²SCAN+U", "starting_structure": "one between the relaxed MgV2O4 and MgAl2O4, both begun in the structure of MgV2O4, which is a measured one from the Crystallography Open Database"}, "values": {"band_gap_eV": 2.88, "mixing_energy_meV_per_atom": 11.9, "interaction_parameter_eV_per_shared_site": 0.177, "formation_energy_eV_per_atom": -3.087, "net_spin_moment_μB_per_atom": null, "mean_sizes_of_spin_moments_in_atomic_spheres_μB": {"V": 1.51}, "density_g_per_cm3": 3.83, "volume_Å3_per_atom": 9.92, "volume_above_vegards_law_percent": 0.3, "mean_nearest_neighbour_distances_Å": {"V–O": 2.02, "Al–O": 1.92}}, "ground_state": {"method": "r²SCAN+U", "program": "dft", "energy_above_hull_meV_per_atom": 12}, "notes_on_the_results": {"notes": ["The cell's spins were started in the antiferromagnetic order that was found for MgV2O4, with its ions' orbitals filled as in the end members. No other start was tried, so a lower state may exist, and a real alloy's spins may be disordered. The mixing energy is taken from each end member's own lowest state, which for MgAl2O4 has no moments.", "The cell's net moment of 0.07 μB per atom doesn't count as a value, since it depends on how this one arrangement shares the atoms between the two directions of spin.", "The structure is the supercell's average, in MgV2O4's symmetry, and the atoms lie up to 0.15 Å from its sites. A learned potential took the relaxation's first steps, and DFT finished it."]}, "run_times": {"this_property": ["r²SCAN+U single point (14 atoms, 4×4×4 k-mesh, spin-polarised): 11 s on 4 vCPUs (AMD EPYC).", "r²SCAN+U search for the lowest filling of the orbitals, 3 runs (spin-polarised, light settings): from 22 s (28 atoms, 8 k-points) to 4.5 min (14 atoms, 16 k-points) on 4 vCPUs (AMD EPYC), summing to 6.6 min.", "r²SCAN+U single point, 14 runs: from 6 s (14 atoms, 4×4×4 k-mesh, light settings) to 37 s (14 atoms, 4×4×4 k-mesh, spin-polarised) on 4 vCPUs (AMD EPYC), summing to 4.5 min.", "r²SCAN+U single point, 2 runs (28 atoms, 32 k-points, spin-polarised, light settings): 10 s each on 16 vCPUs (AMD EPYC).", "r²SCAN+U relaxation (14 atoms, 4×4×4 k-mesh, spin-polarised, 7 steps): 19 s on 4 vCPUs (AMD EPYC).", "r²SCAN+U relaxation, 5 runs (spin-polarised): from 8 s (14 atoms, 288 k-points, 2 steps) to 26 s (28 atoms, 36 k-points, 8 steps) on 16 vCPUs, summing to 83 s.", "r²SCAN+U single point with band energies, 2 runs (28 atoms, 144 k-points, spin-polarised): 22 s (bands at 53 k-points) and 26 s (bands at 25 k-points) on 16 vCPUs (AMD EPYC).", "The learned potential PET-MAD, first guess at the structure, which DFT may not use (28 atoms): 15 s on 4 vCPUs (AMD EPYC).", "r²SCAN single point, 4 runs: from 9 s (14 atoms, 7×7×7 k-mesh) to 24 s (28 atoms, 36 k-points, spin-polarised) on 4 vCPUs (Intel Xeon), summing to 75 s.", "r²SCAN relaxation, 2 runs (28 atoms, 36 k-points, 6 steps): 8 to 11 s each on 16 vCPUs (Intel Xeon).", "r²SCAN relaxation (28 atoms, 36 k-points, 2 steps): 15 s on 4 vCPUs (Intel Xeon).", "r²SCAN single point with band energies, 2 runs (14 atoms, 7×7×7 k-mesh): 8 s (bands at 9 k-points) and 10 s (bands at 33 k-points) on 4 vCPUs (Intel Xeon).", "The learned potential PET-OMat, relaxations of the shaken end members, with the choice of their supercell (56 atoms): 29 s on 4 vCPUs (AMD EPYC).", "icet and the learned potential PET-OMat, search for a special quasirandom structure, and its relaxation to start DFT from (56 atoms): 37 s on 4 vCPUs (AMD EPYC).", "r²SCAN+U relaxation (56 atoms, 3×3×3 k-mesh, spin-polarised, 7 steps): 2.9 min on 16 vCPUs (AMD EPYC).", "r²SCAN+U single point (56 atoms, 96 k-points, spin-polarised): 5.9 min on 16 vCPUs (Intel Xeon).", "r²SCAN+U single point with band energies, 2 runs (56 atoms, 96 k-points, spin-polarised): 4.2 min (bands at 30 k-points) and 8.2 min (bands at 97 k-points) on 16 vCPUs (Intel Xeon).", "HSE06 single point with band energies (56 atoms, 18 k-points, bands at 1 k-point, spin-polarised): 3.3 min on 32 vCPUs (AMD EPYC).", "Together these used 9.2 vCPU-hours.", "Its runs, timed or not, include those on its pure end members."]}}